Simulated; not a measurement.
{"material": "amorphous Ge₃₁As₁₂Te₄₇Se₁₀", "nominal_atomic_percent": {"As": 12.0, "Ge": 31.0, "Se": 10.0, "Te": 47.0}, "how_its_cells_were_made": "A learned potential (a NEP) cooled 6 melts of about 100 atoms (starting temperature 1200 K) at 0.7 K/ps, under 0.3 GPa, and another, PET-MAD, annealed them. VASP, in r²SCAN+rVV10 without spin, then relaxed each glass's atoms and volume at 0 K. The melts were cooled under a load, which was chosen to bring six trial glasses near their measured densities. So fast a quench leaves more disorder than a real glass has, and the composition may really crystallise or unmix.", "cell": "Number 4 of 6. One cell's values scatter about the glass's.", "atoms_in_the_cell": {"As": 12, "Ge": 31, "Se": 10, "Te": 47}, "structure": {"method": "A learned potential's quench, last relaxed in r²SCAN+rVV10 by our DFT code.", "cubic_cell_side_angstrom": 14.688, "positions_angstrom": {"As": [[9.29, 0.57, 7.09], [8.67, 0.24, 9.48], [7.43, 12.06, 12.23], [6.15, 9.78, 9.96], [12.24, 1.55, 11.08], [3.15, 1.17, 7.65], [9.42, 6.63, 2.21], [13.32, 3.56, 10.06], [9.7, 8.33, 0.42], [11.49, 1.98, 7.3], [11.58, 9.84, 7.75], [9.09, 0.02, 2.52]], "Ge": [[2.9, 12.11, 9.19], [9.66, 11.34, 8.28], [5.06, 13.66, 0.22], [6.91, 14.43, 6.44], [4.54, 9.11, 1.7], [0.75, 7.82, 2.01], [8.32, 2.97, 5.02], [14.18, 7.77, 14.57], [12.99, 4.76, 12.21], [6.3, 6.2, 3.51], [4.8, 0.92, 9.42], [9.96, 2.17, 10.39], [1.27, 9.86, 3.37], [14.63, 9.35, 8.2], [0.33, 2.43, 14.15], [5.42, 4.95, 6.65], [5.66, 1.95, 2.52], [9.06, 12.32, 14.07], [1.1, 0.78, 8.99], [10.18, 10.15, 2.0], [0.04, 11.42, 6.64], [6.92, 3.98, 10.98], [2.09, 2.45, 2.98], [12.01, 6.28, 6.16], [5.72, 7.38, 9.42], [2.74, 14.66, 0.56], [5.49, 11.5, 13.7], [11.78, 7.21, 14.52], [1.6, 6.36, 5.48], [14.27, 14.56, 2.11], [2.54, 9.15, 12.37]], "Se": [[8.73, 3.07, 12.23], [5.84, 9.25, 14.41], [2.09, 14.51, 2.9], [0.04, 6.14, 3.54], [6.39, 2.69, 9.02], [12.86, 9.75, 9.79], [5.93, 14.15, 2.35], [8.31, 11.56, 1.52], [5.0, 7.38, 7.18], [7.86, 5.44, 5.19]], "Te": [[11.32, 5.05, 1.27], [2.46, 8.89, 5.41], [0.6, 3.51, 6.06], [0.39, 14.25, 14.12], [10.25, 12.96, 10.27], [7.93, 6.11, 9.93], [7.36, 10.23, 7.63], [0.49, 5.56, 13.45], [11.58, 3.21, 5.0], [2.4, 12.45, 6.57], [11.37, 6.72, 11.98], [10.22, 7.64, 7.57], [3.18, 2.56, 0.39], [10.09, 3.92, 8.45], [10.32, 12.9, 6.17], [7.65, 12.6, 4.81], [14.3, 6.77, 7.58], [0.2, 9.96, 13.42], [11.28, 11.13, 13.35], [14.19, 2.64, 2.09], [11.39, 0.57, 3.76], [14.04, 11.52, 4.1], [12.3, 11.47, 1.22], [3.28, 11.76, 12.4], [3.16, 11.24, 2.17], [14.31, 0.84, 6.76], [2.8, 3.77, 7.75], [9.44, 0.17, 14.5], [3.77, 6.06, 10.59], [7.21, 5.63, 1.14], [5.72, 13.3, 8.56], [3.06, 7.06, 1.06], [6.23, 8.8, 3.68], [12.08, 2.62, 13.53], [6.25, 0.64, 13.21], [0.94, 2.63, 10.89], [5.07, 4.78, 12.61], [2.25, 9.43, 9.47], [0.63, 13.24, 10.21], [8.09, 9.54, 11.68], [5.69, 1.8, 5.34], [3.81, 0.83, 11.78], [12.31, 7.98, 4.09], [12.96, 13.02, 7.86], [9.97, 9.54, 4.52], [4.11, 5.04, 4.22], [8.39, 2.62, 2.28]]}}, "density": {"method": "The volume that VASP's r²SCAN+rVV10 gave after the learned potential's quench.", "known_error": "It was about 4% under the measured density in 32 chalcogenide glasses and films.", "g_per_cm3": 5.21}, "thermal_conductivity": {"method": "Calculated by the harmonic theory of Allen and Feldman, in r²SCAN+rVV10 without spin, by our plane-wave PAW DFT code. That relaxed the cell's atoms again at its volume, to 0.003 eV/Å, and found its force constants by perturbation theory, at 300 eV and Γ. They were interpolated to 4×4×4 wavevectors. The long-ranged forces of the Born charges are left out in this cell, and the levels there are smeared by 0.05 eV. A mode's diffusivity sums its couplings to the others by the heat flux, and we gave that sum's delta function a Gaussian's standard deviation of 0.33 meV, which is four spacings of the lower half of the modes. The modes have Bose–Einstein statistics, and the structure is frozen at every temperature. Anharmonicity, the long free paths of sound waves, any electrons' heat and a film's interfaces are left out.", "known_error": "It usually reads low, and it failed its check on changes. For about 35 chalcogenide glasses and films at room temperature, it gave a median of about 0.75 of the measured value, and 0.6 to 1.15 for eight in ten. Most bulk selenides read about 0.7, as did Ge₂Sb₂Te₅, the best-measured film, while one laboratory's films and two Te-rich glasses mostly read high. It followed the changes among bulk Ge–Ga–Se glasses, but among like tellurides it did worse than assuming none. Other temperatures are unchecked, and many such glasses soften or crystallise below 600 K.", "cautions": ["Some of these results are doubtful; see the notes after them."], "at_300_k_w_per_m_k": 0.141, "along_x_y_and_z_at_300_k_w_per_m_k": [0.148, 0.151, 0.124], "by_temperature_w_per_m_k": {"100 K": 0.132, "150 K": 0.137, "200 K": 0.139, "250 K": 0.14, "300 K": 0.141, "400 K": 0.141, "500 K": 0.142, "600 K": 0.142}, "notes_on_the_results": {"cautions": ["In this cell, some interpolated modes away from Γ are imaginary, and are left out.", "Its response to a field was very uneven, or off by over 10% by the program's estimate, so it was run again without the field."]}}, "run_times": ["r²SCAN+rVV10 relaxation, perturbation theory with a field and Allen–Feldman sums in our DFT code (100 atoms): 1,167 s on 16 vCPUs (AMD EPYC).", "r²SCAN+rVV10 relaxation, perturbation theory and Allen–Feldman sums in our DFT code (100 atoms): 1,008 s on 16 vCPUs (AMD EPYC)."]}